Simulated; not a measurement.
{"formula": "K8CaSe6", "space_group": "I-42m", "property": "electric field gradients and quadrupole couplings", "method": {"name": "r²SCAN+rVV10", "program": "dft", "known_error": "In our tests on 74 crystals, 83 quadrupole couplings of various elements lay typically 10% from the measured ones, and within 25% four times in five, though small ones can be far off."}, "notes": ["The gradients are for atoms at rest. Vzz is the tensor's principal value of largest size. A coupling is the size of eQVzz/h, for the isotope's tabulated quadrupole moment Q (Stone, IAEA, INDC(NDS)-0833, 2021). A site's number counts its element's sites in the structure's order."], "caution": "Some of these results are doubtful; see the notes after them.", "structure": {"cell": {"a": 12.62, "c": 5.62}, "sites": [["K", "16j", 0.0893, 0.276, 0.2672], ["Ca", "2a", 0, 0, 0], ["Se", "4c", 0, 0.5, 0], ["Se", "8i", 0.1469, 0.1469, 0.7756]], "relaxed_in": "r²SCAN+rVV10", "starting_structure": "a guess, made by putting other elements into a structure that a learned potential had relaxed, and scaling its cell"}, "values": {"sites": {"K": {"Vzz_1e21_V_per_m2": -0.76, "asymmetry": 0.67, "Vzz_axis": "at 40° to its shortest bond (to Se)", "isotope": "39K", "quadrupole_coupling_size_MHz": 1.1, "highest_NQR_line_MHz": 0.592}, "Ca": {"Vzz_1e21_V_per_m2": 3.1, "asymmetry": 0.0, "isotope": "43Ca", "quadrupole_coupling_size_MHz": 3.05, "highest_NQR_line_MHz": 0.654}, "Se1": {"Vzz_1e21_V_per_m2": 64.4, "asymmetry": 0.01}, "Se2": {"Vzz_1e21_V_per_m2": null}}}, "ground_state": {"method": "r²SCAN+rVV10", "program": "dft", "energy_above_hull_meV_per_atom": 26, "magnetic_order": "none"}, "notes_on_the_results": {"notes": ["In 10²¹ V/m², Vzz comes out as +1.36 (asymmetry 0.50) at Se2. That isn't given as a value, since it changes much with the k-points.", "At K, a coarser mesh of k-points changes the gradient by 6%.", "At Ca and Se1, a coarser mesh of k-points may change the gradient by up to a quarter, or by 0.04 × 10²¹ V/m² where it is small."]}, "run_times": {"this_property": ["r²SCAN+rVV10 single point with electric field gradients, 2 runs (15 atoms): 22 s (192 k-points) and 79 s (648 k-points) on 16 vCPUs (Intel Xeon)."]}}